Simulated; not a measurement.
{"formula": "Cs2S5", "space_group": "P2_12_12_1", "property": "infrared spectrum", "method": {"name": "r²SCAN+rVV10, from the harmonic vibrations at Γ and the Born charges, with the response to a field in r²SCAN", "program": "dft", "known_error": "In our tests of r²SCAN on 200 measured infrared and Raman lines of 41 crystals, half of the frequencies were within 1.6% and nine in ten within 7%, soft ones worst, but no intensity was compared with a measurement."}, "notes": ["By symmetry, the optical modes are 21A, seen in Raman spectra alone; and 20B1 + 20B2 + 20B3, seen in both Raman and infrared spectra.", "Only a few kinds of bond are examined in naming a mode's motion, so it may also stretch others.", "The lines are at their harmonic, transverse frequencies. Stability away from Γ wasn't calculated. Intensities are areas, averaged over directions and for a mole of the formula as it's written. A relative one has the largest as 100, and is null where symmetry forbids the line. Brackets give the direction of the field that is absorbed. Only the main shares of the kinetic energy are given.", "The remaining notes are on the crystal's structure and ground state.", "The gap in r²SCAN+rVV10 is typically 20 to 30% too narrow, by our tests."], "caution": "Some of these results are doubtful; see the notes after them.", "structure": {"cell": {"a": 6.741, "b": 7.165, "c": 18.106}, "sites": [["Cs", "4a", 0.075, 0.2375, 0.1611], ["Cs", "4a", 0.1058, 0.0762, 0.5184], ["S", "4a", 0.0473, 0.7315, 0.1556], ["S", "4a", 0.0664, 0.8968, 0.8094], ["S", "4a", 0.0705, 0.1236, 0.8817], ["S", "4a", 0.0893, 0.5738, 0.5243], ["S", "4a", 0.2564, 0.6892, 0.8493]], "relaxed_in": "r²SCAN+rVV10", "starting_structure": "a measured one from the Crystallography Open Database"}, "values": {"infrared_active_lines": 60, "strongest_line_cm-1": 497, "its_intensity_km_per_mol": 119, "total_intensity_km_per_mol": 511, "highest_polar_longitudinal_frequency_cm-1": 512, "lines": [{"frequency_cm-1": 16, "symmetry": "B1 (∥ c)", "relative_intensity": 0, "raman_active": true, "kinetic_energy": "Cs 72%, S 28%"}, {"frequency_cm-1": 17, "symmetry": "A", "relative_intensity": null, "raman_active": true, "kinetic_energy": "Cs 64%, S 36%"}, {"frequency_cm-1": 29, "symmetry": "A", "relative_intensity": null, "raman_active": true, "kinetic_energy": "S 54%, Cs 46%"}, {"frequency_cm-1": 34, "symmetry": "B2 (∥ b)", "relative_intensity": 3, "raman_active": true, "kinetic_energy": "S 57%, Cs 43%"}, {"frequency_cm-1": 35, "symmetry": "B1 (∥ c)", "relative_intensity": 0, "raman_active": true, "kinetic_energy": "Cs 69%, S 31%"}, {"frequency_cm-1": 37, "symmetry": "B2 (∥ b)", "relative_intensity": 2, "raman_active": true, "kinetic_energy": "Cs 51%, S 49%"}, {"frequency_cm-1": 39, "symmetry": "B3 (∥ a)", "relative_intensity": 0, "raman_active": true, "kinetic_energy": "S 64%, Cs 36%"}, {"frequency_cm-1": 39, "symmetry": "A", "relative_intensity": null, "raman_active": true, "kinetic_energy": "Cs 71%, S 29%"}, {"frequency_cm-1": 41, "symmetry": "B3 (∥ a)", "relative_intensity": 0, "raman_active": true, "kinetic_energy": "Cs 81%, S 19%"}, {"frequency_cm-1": 42, "symmetry": "B1 (∥ c)", "relative_intensity": 0, "raman_active": true, "kinetic_energy": "S 86%"}, {"frequency_cm-1": 44, "symmetry": "B2 (∥ b)", "relative_intensity": 0, "raman_active": true, "kinetic_energy": "Cs 77%, S 23%"}, {"frequency_cm-1": 44, "symmetry": "B3 (∥ a)", "relative_intensity": 0, "raman_active": true, "kinetic_energy": "Cs 63%, S 37%"}, {"frequency_cm-1": 46, "symmetry": "A", "relative_intensity": null, "raman_active": true, "kinetic_energy": "Cs 69%, S 31%"}, {"frequency_cm-1": 49, "symmetry": "B3 (∥ a)", "relative_intensity": 0, "raman_active": true, "kinetic_energy": "Cs 65%, S 35%"}, {"frequency_cm-1": 51, "symmetry": "B1 (∥ c)", "relative_intensity": 1, "raman_active": true, "kinetic_energy": "Cs 82%, S 18%"}, {"frequency_cm-1": 51, "symmetry": "B2 (∥ b)", "relative_intensity": 1, "raman_active": true, "kinetic_energy": "Cs 88%"}, {"frequency_cm-1": 51, "symmetry": "A", "relative_intensity": null, "raman_active": true, "kinetic_energy": "Cs 68%, S 32%"}, {"frequency_cm-1": 54, "symmetry": "A", "relative_intensity": null, "raman_active": true, "kinetic_energy": "Cs 81%, S 19%"}, {"frequency_cm-1": 57, "symmetry": "B3 (∥ a)", "relative_intensity": 1, "raman_active": true, "kinetic_energy": "Cs 81%, S 19%"}, {"frequency_cm-1": 57, "symmetry": "B2 (∥ b)", "relative_intensity": 0, "raman_active": true, "kinetic_energy": "Cs 69%, S 31%"}, {"frequency_cm-1": 61, "symmetry": "B2 (∥ b)", "relative_intensity": 1, "raman_active": true, "kinetic_energy": "Cs 57%, S 43%"}, {"frequency_cm-1": 61, "symmetry": "B1 (∥ c)", "relative_intensity": 1, "raman_active": true, "kinetic_energy": "S 68%, Cs 32%"}, {"frequency_cm-1": 62, "symmetry": "B1 (∥ c)", "relative_intensity": 5, "raman_active": true, "kinetic_energy": "Cs 74%, S 26%"}, {"frequency_cm-1": 62, "symmetry": "B3 (∥ a)", "relative_intensity": 2, "raman_active": true, "kinetic_energy": "Cs 82%, S 18%"}, {"frequency_cm-1": 64, "symmetry": "A", "relative_intensity": null, "raman_active": true, "kinetic_energy": "Cs 79%, S 21%"}, {"frequency_cm-1": 65, "symmetry": "B2 (∥ b)", "relative_intensity": 0, "raman_active": true, "kinetic_energy": "S 54%, Cs 46%"}, {"frequency_cm-1": 68, "symmetry": "A", "relative_intensity": null, "raman_active": true, "kinetic_energy": "S 78%, Cs 22%"}, {"frequency_cm-1": 71, "symmetry": "B3 (∥ a)", "relative_intensity": 1, "raman_active": true, "kinetic_energy": "S 57%, Cs 43%"}, {"frequency_cm-1": 72, "symmetry": "B1 (∥ c)", "relative_intensity": 5, "raman_active": true, "kinetic_energy": "Cs 88%"}, {"frequency_cm-1": 75, "symmetry": "B3 (∥ a)", "relative_intensity": 17, "raman_active": true, "kinetic_energy": "S 78%, Cs 22%"}, {"frequency_cm-1": 77, "symmetry": "A", "relative_intensity": null, "raman_active": true, "kinetic_energy": "S 58%, Cs 42%"}, {"frequency_cm-1": 79, "symmetry": "B1 (∥ c)", "relative_intensity": 10, "raman_active": true, "kinetic_energy": "S 61%, Cs 39%"}, {"frequency_cm-1": 84, "symmetry": "B2 (∥ b)", "relative_intensity": 1, "raman_active": true, "kinetic_energy": "S 65%, Cs 35%"}, {"frequency_cm-1": 103, "symmetry": "A", "relative_intensity": null, "raman_active": true, "kinetic_energy": "S 91%"}, {"frequency_cm-1": 103, "symmetry": "B3 (∥ a)", "relative_intensity": 1, "raman_active": true, "kinetic_energy": "S 90%"}, {"frequency_cm-1": 107, "symmetry": "B1 (∥ c)", "relative_intensity": 5, "raman_active": true, "kinetic_energy": "S 78%, Cs 22%"}, {"frequency_cm-1": 107, "symmetry": "B2 (∥ b)", "relative_intensity": 24, "raman_active": true, "kinetic_energy": "S 82%, Cs 18%"}, {"frequency_cm-1": 114, "symmetry": "A", "relative_intensity": null, "raman_active": true, "kinetic_energy": "S 84%, Cs 16%", "motion": "turns S₅ groups"}, {"frequency_cm-1": 115, "symmetry": "B3 (∥ a)", "relative_intensity": 14, "raman_active": true, "kinetic_energy": "S 81%, Cs 19%"}, {"frequency_cm-1": 116, "symmetry": "B1 (∥ c)", "relative_intensity": 3, "raman_active": true, "kinetic_energy": "S 84%, Cs 16%", "motion": "turns S₅ groups"}, {"frequency_cm-1": 117, "symmetry": "B2 (∥ b)", "relative_intensity": 1, "raman_active": true, "kinetic_energy": "S 83%, Cs 17%", "motion": "turns S₅ groups"}, {"frequency_cm-1": 121, "symmetry": "A", "relative_intensity": null, "raman_active": true, "kinetic_energy": "S 86%"}, {"frequency_cm-1": 122, "symmetry": "B3 (∥ a)", "relative_intensity": 19, "raman_active": true, "kinetic_energy": "S 88%"}, {"frequency_cm-1": 124, "symmetry": "B2 (∥ b)", "relative_intensity": 16, "raman_active": true, "kinetic_energy": "S 88%"}, {"frequency_cm-1": 124, "symmetry": "B1 (∥ c)", "relative_intensity": 3, "raman_active": true, "kinetic_energy": "S 93%"}, {"frequency_cm-1": 133, "symmetry": "B1 (∥ c)", "relative_intensity": 19, "raman_active": true, "kinetic_energy": "S 86%", "motion": "bends S₅ groups"}, {"frequency_cm-1": 136, "symmetry": "B2 (∥ b)", "relative_intensity": 10, "raman_active": true, "kinetic_energy": "S 87%", "motion": "bends S₅ groups"}, {"frequency_cm-1": 137, "symmetry": "A", "relative_intensity": null, "raman_active": true, "kinetic_energy": "S 91%", "motion": "bends S₅ groups"}, {"frequency_cm-1": 138, "symmetry": "B3 (∥ a)", "relative_intensity": 1, "raman_active": true, "kinetic_energy": "S 90%", "motion": "bends S₅ groups"}, {"frequency_cm-1": 142, "symmetry": "A", "relative_intensity": null, "raman_active": true, "kinetic_energy": "S 92%", "motion": "bends S₅ groups"}, {"frequency_cm-1": 143, "symmetry": "B1 (∥ c)", "relative_intensity": 10, "raman_active": true, "kinetic_energy": "S 93%"}, {"frequency_cm-1": 143, "symmetry": "B2 (∥ b)", "relative_intensity": 8, "raman_active": true, "kinetic_energy": "S 90%"}, {"frequency_cm-1": 147, "symmetry": "B3 (∥ a)", "relative_intensity": 0, "raman_active": true, "kinetic_energy": "S 88%"}, {"frequency_cm-1": 170, "symmetry": "B3 (∥ a)", "relative_intensity": 1, "raman_active": true, "kinetic_energy": "S 98%", "motion": "bends S₅ groups"}, {"frequency_cm-1": 171, "symmetry": "B1 (∥ c)", "relative_intensity": 7, "raman_active": true, "kinetic_energy": "S 98%", "motion": "bends S₅ groups"}, {"frequency_cm-1": 171, "symmetry": "A", "relative_intensity": null, "raman_active": true, "kinetic_energy": "S 98%", "motion": "bends S₅ groups"}, {"frequency_cm-1": 174, "symmetry": "B2 (∥ b)", "relative_intensity": 0, "raman_active": true, "kinetic_energy": "S 97%", "motion": "bends S₅ groups"}, {"frequency_cm-1": 246, "symmetry": "A", "relative_intensity": null, "raman_active": true, "kinetic_energy": "S 100%", "motion": "bends S₅ groups"}, {"frequency_cm-1": 248, "symmetry": "B3 (∥ a)", "relative_intensity": 0, "raman_active": true, "kinetic_energy": "S 100%", "motion": "bends S₅ groups"}, {"frequency_cm-1": 249, "symmetry": "B2 (∥ b)", "relative_intensity": 13, "raman_active": true, "kinetic_energy": "S 100%", "motion": "bends S₅ groups"}, {"frequency_cm-1": 250, "symmetry": "B1 (∥ c)", "relative_intensity": 0, "raman_active": true, "kinetic_energy": "S 100%", "motion": "bends S₅ groups"}, {"frequency_cm-1": 262, "symmetry": "B2 (∥ b)", "relative_intensity": 2, "raman_active": true, "kinetic_energy": "S 100%", "motion": "bends S₅ groups"}, {"frequency_cm-1": 262, "symmetry": "A", "relative_intensity": null, "raman_active": true, "kinetic_energy": "S 100%", "motion": "bends S₅ groups"}, {"frequency_cm-1": 264, "symmetry": "B1 (∥ c)", "relative_intensity": 4, "raman_active": true, "kinetic_energy": "S 100%", "motion": "bends S₅ groups"}, {"frequency_cm-1": 265, "symmetry": "B3 (∥ a)", "relative_intensity": 4, "raman_active": true, "kinetic_energy": "S 100%", "motion": "bends S₅ groups"}, {"frequency_cm-1": 368, "symmetry": "B1 (∥ c)", "relative_intensity": 0, "raman_active": true, "kinetic_energy": "S 100%", "motion": "stretches S–S antisymmetrically"}, {"frequency_cm-1": 369, "symmetry": "B2 (∥ b)", "relative_intensity": 19, "raman_active": true, "kinetic_energy": "S 100%", "motion": "stretches S–S antisymmetrically"}, {"frequency_cm-1": 369, "symmetry": "B3 (∥ a)", "relative_intensity": 3, "raman_active": true, "kinetic_energy": "S 100%", "motion": "stretches S–S antisymmetrically"}, {"frequency_cm-1": 370, "symmetry": "A", "relative_intensity": null, "raman_active": true, "kinetic_energy": "S 100%", "motion": "stretches S–S antisymmetrically"}, {"frequency_cm-1": 408, "symmetry": "A", "relative_intensity": null, "raman_active": true, "kinetic_energy": "S 100%", "motion": "stretches S–S symmetrically"}, {"frequency_cm-1": 409, "symmetry": "B2 (∥ b)", "relative_intensity": 0, "raman_active": true, "kinetic_energy": "S 100%", "motion": "stretches S–S symmetrically"}, {"frequency_cm-1": 409, "symmetry": "B3 (∥ a)", "relative_intensity": 0, "raman_active": true, "kinetic_energy": "S 100%", "motion": "stretches S–S symmetrically"}, {"frequency_cm-1": 409, "symmetry": "B1 (∥ c)", "relative_intensity": 3, "raman_active": true, "kinetic_energy": "S 100%", "motion": "stretches S–S symmetrically"}, {"frequency_cm-1": 497, "symmetry": "B1 (∥ c)", "relative_intensity": 40, "raman_active": true, "kinetic_energy": "S 100%", "motion": "stretches S–S"}, {"frequency_cm-1": 497, "symmetry": "B3 (∥ a)", "relative_intensity": 100, "raman_active": true, "kinetic_energy": "S 100%", "motion": "stretches S–S"}, {"frequency_cm-1": 497, "symmetry": "A", "relative_intensity": null, "raman_active": true, "kinetic_energy": "S 100%", "motion": "stretches S–S"}, {"frequency_cm-1": 500, "symmetry": "B2 (∥ b)", "relative_intensity": 13, "raman_active": true, "kinetic_energy": "S 100%", "motion": "stretches S–S"}, {"frequency_cm-1": 508, "symmetry": "B1 (∥ c)", "relative_intensity": 29, "raman_active": true, "kinetic_energy": "S 100%", "motion": "stretches S–S"}, {"frequency_cm-1": 511, "symmetry": "B3 (∥ a)", "relative_intensity": 2, "raman_active": true, "kinetic_energy": "S 100%", "motion": "stretches S–S"}, {"frequency_cm-1": 512, "symmetry": "B2 (∥ b)", "relative_intensity": 0, "raman_active": true, "kinetic_energy": "S 100%", "motion": "stretches S–S"}, {"frequency_cm-1": 512, "symmetry": "A", "relative_intensity": null, "raman_active": true, "kinetic_energy": "S 100%", "motion": "stretches S–S"}]}, "ground_state": {"method": "r²SCAN+rVV10", "program": "dft", "energy_above_hull_meV_per_atom": 0, "magnetic_order": "none"}, "notes_on_the_results": {"notes": ["The Born charges, as means over directions and each element's atoms, are 1.32 for Cs and −0.53 for S. A line's dipole needn't follow from the mean Born charges, since their principal values run from −1.87 to 0.94 for S.", "The lowest vibration at Γ, at 16 cm⁻¹, is too near zero to tell whether the crystal would distort.", "The remaining notes are on the crystal's structure and ground state.", "Learned potentials relaxed some other structures of this formula and put them higher, and DFT didn't calculate them, so one may still be lower."]}, "run_times": {"this_property": ["r²SCAN+rVV10 finite-difference Γ-point phonons with their ground state (28 atoms, 18 k-points): 13 s on one H100 GPU.", "r²SCAN DFPT permittivity and Born charges with their ground state (28 atoms, 18 k-points, further k-points of its own for the field's response): 3.5 min on 4 vCPUs (AMD EPYC 9R14).", "Together these used 14 vCPU-minutes and 13 s of an H100."]}}